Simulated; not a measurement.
{"formula": "HgTe", "space_group": "P3_221", "property": "point defect", "of": {"defect": "Hg on Te's site"}, "method": {"name": "HSE06 supercell at one k-point, with the atoms held where r²SCAN+rVV10 left them after a search in PBEsol, and corrected for its size", "program": "VASP 6.6.1, with our DFT code for the band gap and the permittivities, and pydefect 0.10.1 for the correction", "known_error": "This sort of defect wasn't checked systematically, but donors' levels deeper than 0.1 eV were 0.3 eV from measured ones on average, and anion vacancies' 0.5 eV."}, "notes": ["Charges from 0 to −4 were calculated, in a supercell of 54 atoms whose images lie 13.0 Å apart. There, at one mean-value k-point, away from Γ, VASP relaxed 14 defect structures with PBEsol, and then, with r²SCAN+rVV10, the best at each charge that the defect held. A relaxation stops, often at its first step in the second functional, once it is predicted to gain under 4 meV more in the first or 8 meV in the second, and that gain is counted. One that runs out of steps may have up to 50 meV left. The size correction (after Kumagai and Oba) uses a static permittivity of 28 to 42 by axis.", "Only the nearest neighbours are listed, so longer bonds may be left out.", "The remaining notes are on the crystal's structure and ground state.", "Without spin–orbit coupling, a narrow gap in r²SCAN+rVV10 of a compound of Sb, Te, Hg or Tl can be too wide as well as too narrow."], "caution": "Some of these results are doubtful; see the notes after them.", "structure": {"cell": {"a": 4.558, "c": 10.284}, "sites": [["Hg", "3a", 0.3374, 0, "2/3"], ["Te", "3b", 0.4695, 0, "1/6"]], "relaxed_in": "r²SCAN+rVV10", "starting_structure": "a calculated one from the Materials Project"}, "values": {"host_band_gap_eV": 0.95, "stable_charges": null, "transition_levels": [{"charges": "0/-2", "above_valence_band_eV": 0.91, "below_conduction_band_eV": 0.05}]}, "ground_state": {"method": "r²SCAN+rVV10", "program": "our DFT code", "energy_above_hull_meV_per_atom": 9, "magnetic_order": "none"}, "notes_on_the_results": {"notes": ["VASP then ran HSE06 on five of the defect's structures and on the perfect cell, with the atoms held. Those are the states that were stable in r²SCAN or might become so, and the hybrid hasn't tested any other charge. The valence-band top is the perfect cell's highest level, moved by r²SCAN's step from its k-point to the true top, and the gap of 1.0 eV is HSE06's by our DFT code. These values leave out spin–orbit coupling, which narrows the ground state's gap by 0.04 eV.", "The study in r²SCAN has these doubts. A separate search, for the crystal's doping limits, found this defect lower, with a formation energy at the valence-band top of −0.07 eV at a charge of +2 and 0.52 eV at +1. So which charges are stable isn't settled, nor is any level or energy that this undercuts. The hybrid ran only on its structures, so a level beside a charge of +2 and +1 isn't settled here either.", "As the Fermi level rises through the gap, the defect's charge seems to go from 0 to −2. (0/−2) lies 0.91 eV above the valence-band top and 0.05 eV below the conduction-band bottom. It takes more than one electron at once (negative U), and there the charge −1 lies 0.18 eV higher. No positive state was found to be stable in the gap.", "Counting from the valence-band top, the study from r²SCAN+rVV10's energies, in the same gap, has (0/−2) at 0.76 eV.", "At a charge of −2, it has 6 Hg at 2.99 to 3.32 Å, where Te had 4 Hg at 2.73 to 3.19 Å, and lies 0.8 Å off the site, and 2 Hg atoms have moved 0.6 to 0.8 Å off their sites. At a charge of 0, it has 6 Hg at 3.02 to 3.44 Å, where Te had 4 Hg at 2.73 to 3.19 Å, and lies 0.7 Å off the site, and one Hg atom has moved 1.2 Å off its site.", "No run was made at a positive charge, since the search stops where PBEsol shows no level of the defect's own for more holes, so such a state isn't ruled out. That near the conduction-band bottom, and at so high a charge, (0/−2) may not lie in the gap at all, given the error of the correction for the cell's size.", "The remaining notes are on the crystal's structure and ground state.", "The crystal lies 9 meV per atom above another structure of this formula, a measured one (COD 1537778) in space group F-43m."]}, "run_times": {"this_property": ["Our DFT code, r²SCAN single point, 2 runs (6 atoms): 9 s (75 k-points) and 18 s (243 k-points) on 4 vCPUs (Intel Xeon Platinum 8488C).", "Our DFT code, r²SCAN single point with band energies, 3 runs (6 atoms, 144 k-points): from 12 s (bands at 18 k-points) to 29 s (bands at 113 k-points) on 4 vCPUs, summing to 59 s.", "Our DFT code, HSE06 single point with band energies (6 atoms, 108 k-points, bands at 4 k-points): 56 s on 16 vCPUs (AMD EPYC).", "Our DFT code, r²SCAN DFPT Γ-point phonons, permittivity and Born charges with their ground state (6 atoms, 144 k-points, 576-point k-mesh for the density and further k-points of its own for the field's response): 76 s on 16 vCPUs (AMD EPYC).", "pydefect, finite-size charge corrections, 19 runs: 2 to 3 s each on 4 vCPUs, summing to 43 s.", "Its runs, timed or not, include those on the perfect crystal, and the semilocal search for the defect's structures."]}}